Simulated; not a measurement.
{"formula": "Hf3O3N2", "space_group": "Cm", "property": "self-trapping of a carrier as a small polaron", "of": {"carrier": "electron"}, "method": {"name": "r²SCAN supercell at one k-point, searched from several distortions in PBEsol, with the carrier's self-interaction avoided by taking its energy from an orbital of the distorted, neutral cell and its forces from a run with a twentieth of it, and corrected for the cell's size", "program": "VASP 6.6.1, with our DFT code for the permittivities, and pydefect 0.10.1 for the correction", "known_error": "In 34 cases in oxides and halides, of which only three were free holes, it agreed with measurement on whether a carrier traps itself."}, "notes": ["The values leave out spin–orbit coupling.", "The remaining notes are on the crystal's structure and ground state.", "The gap in r²SCAN is typically 20 to 30% too narrow, by our tests."], "caution": "Some of these results are doubtful; see the notes after them.", "structure": {"cell": {"a": 10.568, "b": 3.988, "c": 10.609, "beta": 90.64}, "sites": [["Hf", "2a", 0, 0, 0], ["Hf", "2a", 0.0063, 0, 0.3844], ["Hf", "2a", 0.055, 0, 0.6908], ["Hf", "2a", 0.6798, 0, 0.1912], ["Hf", "2a", 0.7188, 0, 0.4992], ["Hf", "2a", 0.7263, 0, 0.8844], ["O", "2a", 0.1095, 0, 0.1823], ["O", "2a", 0.5532, 0, 0.0202], ["O", "2a", 0.6149, 0, 0.6883], ["O", "2a", 0.8179, 0, 0.3276], ["O", "2a", 0.9054, 0, 0.8198], ["O", "2a", 0.9073, 0, 0.5551], ["N", "2a", 0.1588, 0, 0.8652], ["N", "2a", 0.1623, 0, 0.5205], ["N", "2a", 0.5637, 0, 0.3606], ["N", "2a", 0.8168, 0, 0.0552]], "relaxed_in": "r²SCAN", "starting_structure": "a calculated one from the Alexandria database"}, "values": {"trapping_energy_eV": null}, "ground_state": {"method": "r²SCAN", "program": "our DFT code", "energy_above_hull_meV_per_atom": 58, "magnetic_order": "none"}, "notes_on_the_results": {"notes": ["The supercell has 80 atoms, and its images lie 10.6 Å apart. In that cell, at one mean-value k-point, away from Γ, VASP relaxed four starting distortions with PBEsol, and then with r²SCAN the two lowest that stayed localised. In r²SCAN, at that k-point, the undistorted cell's lowest empty orbital is 93% on Hf, counting only what lies within spheres about the atoms, which would miss much of it if it is s-like. The electron's level is the energy of the lowest empty orbital of the distorted, neutral cell.", "The numbers below aren't settled, and the electron may not be trapped at all, since it is spread over many atoms, and bound only by the correction for the cell's size.", "The electron may trap itself, but gains only 0.09 eV over a free one at the conduction-band bottom, which is within this method's error. Its level lies 0.64 eV below that edge, and the distortion costs 0.55 eV of that. In this small cell the electron is on the verge of spreading out, so these numbers are for the lowest-energy structure in which it stayed localised. The true polaron may be a little wider, with a slightly different energy, and its level's depth is less certain than usual.", "21% of its orbital is on one Hf, with 40% in all on three more Hf nearby. The first Hf's 3 bonds to O, of 2.07 to 2.42 Å, change by between −0.01 and +0.07 Å, and its 3 bonds to N, of 2.10 to 2.18 Å, lengthen by 0.02 Å.", "These energies already include pydefect's correction for the cell's small size, mostly for the ions' polarisation beyond it. It lowers the electron's energy by 0.26 eV and deepens its level by 0.49 eV, but those parts depend on the supercell, and only the totals belong to the crystal. The correction uses a high-frequency permittivity of 4.8 to 5.1 by axis, and a static permittivity of 13 to 22 by axis.", "Other starting structures left the electron on and around one Hf of another site (one with 3 N and 3 O neighbours), 0.01 eV higher (too little to tell which is truly lower). A lower state may have been missed, since the starting structures covered three of the six sites of Hf.", "Hopping barrier: 0.01 eV, too small to resolve, since the electron's energy is about as low at a hop's midpoint as at its ends. Two kinds of hop between equivalent sites were calculated. On the easiest route across the crystal, the hardest hop moves the centre of the pair 1.99 Å, as one Hf stays and takes a new partner. Tunnelling is left out. Hops by way of the other kinds of Hf site weren't calculated, and may be easier. In our one comparison with a measured barrier for an electron, in LiNbO₃, this method's was 0.26 eV too low.", "The remaining notes are on the crystal's structure and ground state.", "The crystal lies 58 meV per atom above another structure of this formula, one from our own calculations in space group Cmc2_1."]}, "run_times": {"this_property": ["Our DFT code, r²SCAN single point (16 atoms, 48 k-points): 26 s on 4 vCPUs (Intel Xeon).", "Our DFT code, r²SCAN DFPT Γ-point phonons, permittivity and Born charges with their ground state (16 atoms, 48 k-points, further k-points of its own for the field's response): 94 s on 16 vCPUs (Intel Xeon).", "pydefect, finite-size charge corrections, 10 runs: 3 to 5 s each on 4 vCPUs, summing to 35 s."]}}